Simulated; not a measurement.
{"formula": "KRhPaS3", "space_group": "Cmcm", "property": "band gap", "method": {"name": "HSE06, without phonons or spin–orbit coupling, but for the values that name the coupling", "program": "dft", "known_error": "In our tests HSE06 closed several narrow gaps, of up to 0.3 eV, and an optical one of 0.75 eV. A zero can also be false where the real crystal has a lower symmetry."}, "notes": ["The calculation keeps the crystal's symmetry, so it could miss a gap that needs orbitals or charges to order, or atoms to pair.", "The remaining notes are on the crystal's structure and ground state.", "Few compounds of Pa have been made, so a missing competing phase is likelier than usual.", "r²SCAN puts the filled 5f levels of protactinium too high and the empty ones too low, which can close a gap."], "values": {"band_gap_eV": 0.0, "band_gap_with_spin_orbit_eV": 0.0}, "structure": {"cell": {"a": 3.749, "b": 14.613, "c": 10.135}, "sites": [["K", "4c", 0, 0.2549, 0.25], ["Rh", "4c", 0, 0.528, 0.25], ["Pa", "4a", 0, 0, 0], ["S", "4c", 0, 0.9328, 0.25], ["S", "8f", 0, 0.3716, 0.5583]], "relaxed_in": "r²SCAN", "starting_structure": "a calculated one from the Alexandria database"}, "ground_state": {"method": "r²SCAN", "program": "dft", "energy_above_hull_meV_per_atom": 0, "band_gap_eV": 0.0, "band_gap_with_spin_orbit_eV": 0.0, "magnetic_order": "none"}, "notes_on_the_results": {"notes": ["When HSE06 is made self-consistent with spin–orbit coupling, there is still no gap."]}, "run_times": {"this_property": ["HSE06 single point with band energies (12 atoms, 81 k-points, bands at 8 k-points): 10 min on 16 vCPUs (AMD EPYC).", "HSE06 single point (12 atoms, 81 k-points): 91 s on 16 vCPUs (AMD EPYC).", "r²SCAN+SOC single point with band energies (12 atoms, 120 k-points, with a search for the band edges over many further k-points): 31 s on 16 vCPUs (Intel Xeon).", "HSE06+SOC single point with band energies (12 atoms, 81 k-points, bands at 3 k-points): 12 min on 32 vCPUs (Intel Xeon).", "Together these used 9.9 vCPU-hours."]}}